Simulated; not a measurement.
{"formula": "Y6Ge3Se2S", "space_group": "C2/m", "property": "orbital make-up of the electronic states", "method": {"name": "r²SCAN, with Löwdin's projections of the states", "program": "our DFT code", "known_error": "In our tests on 61 crystals, our DFT code and VASP agreed within 0.05 eV on a centre and 1 point on a share nine times in ten, but another choice of orbitals often changes a share by 10 to 60% of itself, and typically moves a centre by 0.1 eV, or by 0.3 for an early metal's d and 0.7 for a metal's p."}, "notes": ["Our DFT code projects the states on free atoms' orbitals, made orthogonal by Löwdin's method, and our own script averages over energy, so counts and shares are approximate.", "A shell's centre is the mean energy of the middle 80% of its filled states, over all its element's atoms, and its marks are the means around their 10% and 90% points. Its count includes its share of the bonds, so a formally empty shell has one too.", "Energies are from the Fermi level, and states are counted down to −17 eV. A shell may have gaps between its marks, so its centre is a mean and needn't be a level. Weight in a distant band can pull a mark far out, and the centre too.", "Densities of states are of both spins, and are converged to about 5%, except beside narrow peaks and in dips. Those at the Fermi level are averaged over about 0.1 eV, so beside a steep edge they take in its tail.", "The rest of the states lies in shells that aren't named, such as most elements' outer s, or in no orbital, as between the atoms. Most metals' empty p shells aren't projected on, so their neighbours' counts and shares take in part of that weight.", "The d shell of Y is wide enough to take in part of the neighbours' states, so its weight in the filled states and at the Fermi level can be too high.", "These states are calculated without spin–orbit coupling, which would split Se 4p."], "structure": {"cell": {"a": 17.959, "b": 4.105, "c": 8.247, "beta": 103.57}, "sites": [["Y", "4i", 0.1632, 0, 0.0914], ["Y", "4i", 0.1673, 0, 0.5745], ["Y", "4i", 0.4965, 0, 0.7519], ["Ge", "2a", 0, 0, 0], ["Ge", "4i", 0.3328, 0, 0.6656], ["Se", "4i", 0.3338, 0, 0.1671], ["S", "2c", 0, 0, 0.5]], "relaxed_in": "r²SCAN", "starting_structure": "a calculated one from the Alexandria database"}, "values": {"filled_shells": {"Y 4d": {"electrons_per_atom": 1.9, "centre_eV": null, "lower_mark_eV": null, "upper_mark_eV": -0.6}, "Ge 4s": {"electrons_per_atom": 1.4, "centre_eV": -7.83, "lower_mark_eV": -8.3, "upper_mark_eV": -6.8}, "Ge 4p": {"electrons_per_atom": 3.3, "centre_eV": -1.38, "lower_mark_eV": -2.7, "upper_mark_eV": -0.5}, "Se 4p": {"electrons_per_atom": 4.7, "centre_eV": -4.1, "lower_mark_eV": -5.0, "upper_mark_eV": -2.9}, "S 3p": {"electrons_per_atom": 4.8, "centre_eV": -4.27, "lower_mark_eV": -5.0, "upper_mark_eV": -3.2}}, "states_at_the_fermi_level_per_eV_per_atom": 0.14, "mean_states_per_eV_per_atom_in_ranges_from_the_fermi_level": {"−1.5 to 0 eV": 0.65, "−0.3 to 0 eV": 0.18, "0 to 0.3 eV": 0.12, "0 to 1.5 eV": 0.24}, "shares_at_the_fermi_level_percent": {"Y 4d": 58, "Ge 4p": 33, "Se 4p": 5, "S 3p": 2, "the rest": 2}, "states_at_the_fermi_level_per_eV_per_atom_of_its_element": {"Y 4d": 0.17, "Ge 4s": 0.0, "Ge 4p": 0.19, "Se 4p": 0.041, "S 3p": 0.036}}, "ground_state": {"method": "r²SCAN", "program": "our DFT code", "energy_above_hull_meV_per_atom": 27, "magnetic_order": "none"}, "notes_on_the_results": {"notes": ["Part of Y 4d lies far down, among the s bands, which pull its lower mark down to −8.2 eV, and can pull its centre too, which comes out at −2.63 eV, so neither is given as a value.", "Within 1.5 eV of the Fermi level the density of states, per eV and atom and averaged over about 0.1 eV, is highest (1.01) at −1.30 eV. It stays above half of that from −1.78 to −0.38 eV, which reaches beyond those 1.5 eV. Within 1.5 eV of the Fermi level it is lowest (0.12) at +0.15 eV."]}, "run_times": {"this_property": ["Our DFT code, r²SCAN single point with density of states (12 atoms, 405 k-points, 2,312-point k-mesh for the density of states): 88 s on 16 vCPUs (AMD EPYC)."]}}